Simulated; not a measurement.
{"formula": "BaLa2PtO5", "space_group": "P4/mbm", "property": "point defect", "of": {"defect": "interstitial O"}, "method": {"name": "HSE06 supercell at one k-point, with the atoms held where r²SCAN left them after a search in PBEsol, and corrected for its size", "program": "VASP 6.6.1, with our DFT code for the band gap and the permittivities, and pydefect 0.10.1 for the correction", "known_error": "This sort of defect wasn't checked systematically, but donors' levels deeper than 0.1 eV were 0.3 eV from measured ones on average, and anion vacancies' 0.5 eV."}, "notes": ["Charges from 0 to −2 were calculated, in a supercell of 72 atoms whose images lie 11.4 Å apart. There, at one mean-value k-point, away from Γ, VASP relaxed nine defect structures with PBEsol, and then, with r²SCAN, the best at each charge that the defect held. A relaxation stops, often at its first step in the second functional, once it is predicted to gain under 4 meV more in the first or 8 meV in the second, and that gain is counted. One that runs out of steps may have up to 50 meV left. The size correction (after Kumagai and Oba) uses a static permittivity of 27 to 31 by axis.", "Each charge's spin was chosen at a k-point that splits degenerate levels, and in PBEsol unless another came close there, so a higher one may be the true one. Only its likeliest places were calculated, so a lower one may have been missed. Only the nearest neighbours are listed, so longer bonds may be left out.", "In such a compound of Pt, HSE06's gap may be too wide as well as too narrow, and the levels' depths err with it.", "The remaining notes are on the crystal's structure and ground state.", "In our tests on compounds of Rh, Ir, Pd, Pt or Au with oxygen or a halogen, the gap in r²SCAN was typically 30 to 50% narrower than HSE06's, which may itself be too wide.", "With spin–orbit coupling a gap in r²SCAN is usually too narrow, so it needn't be nearer the real one than the gap without."], "caution": "Some of these results are doubtful; see the notes after them.", "structure": {"cell": {"a": 6.908, "c": 5.945}, "sites": [["Ba", "2a", 0, 0, 0], ["La", "4h", 0.1753, 0.6753, 0.5], ["Pt", "2d", 0, 0.5, 0], ["O", "2b", 0, 0, 0.5], ["O", "8k", 0.3586, 0.8586, 0.2464]], "relaxed_in": "r²SCAN", "starting_structure": "a measured one from the Crystallography Open Database"}, "values": {"host_band_gap_eV": 3.67, "stable_charges": [0, -1, -2], "further_charges_may_be_stable": true, "transition_levels": [{"charges": "0/-1", "above_valence_band_eV": 1.22, "below_conduction_band_eV": 2.45}, {"charges": "-1/-2", "above_valence_band_eV": 2.27, "below_conduction_band_eV": 1.4}]}, "ground_state": {"method": "r²SCAN", "program": "our DFT code", "energy_above_hull_meV_per_atom": 0, "magnetic_order": "none"}, "notes_on_the_results": {"notes": ["VASP then ran HSE06 on three of the defect's structures and on the perfect cell, with the atoms held. Those are the states that were stable in r²SCAN or might become so, and the hybrid hasn't tested any other charge. The valence-band top is the perfect cell's highest level, moved by r²SCAN's step from its k-point to the true top, and the gap of 3.7 eV is HSE06's by our DFT code. These values leave out spin–orbit coupling, which narrows the ground state's gap by 0.14 eV.", "As the Fermi level rises through the gap, the defect's charge goes from 0 to −1, then −2. (0/−1) lies 1.22 eV above the valence-band top and 2.45 eV below the conduction-band bottom. (−1/−2) lies 2.27 eV above the valence-band top and 1.40 eV below the conduction-band bottom. No positive state was found to be stable in the gap.", "Counting from the valence-band top, the study from r²SCAN's energies, in the same gap, has (0/−1) at 1.33 eV; (−1/−2) at 2.32 eV.", "At a charge of −2, it has 1 Pt at 2.29 Å, 2 La at 2.56 Å, 2 O at 2.56 Å and 2 Ba at 2.58 Å. At a charge of −1, with one unpaired electron and 85% of the atoms' spin on one O and one Pt, it has 1 Pt at 2.09 Å, 2 Ba at 2.62 Å and 2 La at 2.69 Å. At a charge of 0, it has 1 Pt at 1.92 Å, 2 Ba at 2.66 Å and 1 La at 2.71 Å.", "At a charge of 0, HSE06 leaves a force of 0.8 eV/Å, net of any in the perfect cell, on an atom, so that state might gain up to some tenths of an eV by relaxing.", "Much of the conduction-band bottom lies on La, whose 4f levels r²SCAN misplaces, so the defect's levels are less sure than usual. No run was made at a positive charge, since the search stops where PBEsol shows no level of the defect's own for more holes, so such a state isn't ruled out."]}, "run_times": {"this_property": ["Our DFT code, r²SCAN single point (18 atoms, 36 k-points): 10 s on 4 vCPUs (AMD EPYC).", "Our DFT code, HSE06 single point with band energies (18 atoms, 36 k-points, bands at 4 k-points): 2.1 min on 16 vCPUs (AMD EPYC).", "Our DFT code, r²SCAN single point with band energies (18 atoms, 5×5×5 k-mesh, bands at 4 k-points): 15 s on 4 vCPUs (AMD EPYC).", "Our DFT code, r²SCAN DFPT Γ-point phonons, permittivity and Born charges with their ground state (18 atoms, 36 k-points, further k-points of its own for the field's response): 43 s on 16 vCPUs (AMD EPYC).", "pydefect, finite-size charge corrections, 8 runs: 2 to 3 s each on 4 vCPUs (AMD EPYC), summing to 19 s.", "Its runs, timed or not, include those on the perfect crystal, and the semilocal search for the defect's structures."]}}